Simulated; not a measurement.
{"formula": "La7YAl8O24", "space_group": "Pm-3m", "property": "electric field gradients and quadrupole couplings", "method": {"name": "r²SCAN", "program": "dft", "known_error": "In our tests on 74 crystals, 83 quadrupole couplings of various elements lay typically 10% from the measured ones, and within 25% four times in five, though small ones can be far off."}, "notes": ["The gradients are for atoms at rest. Vzz is the tensor's principal value of largest size. A coupling is the size of eQVzz/h, for the isotope's tabulated quadrupole moment Q (Stone, IAEA, INDC(NDS)-0833, 2021). A site's number counts its element's sites in the structure's order.", "The remaining notes are on the crystal's structure and ground state.", "The gap in r²SCAN is typically 20 to 30% too narrow, by our tests."], "caution": "Some of these results are doubtful; see the notes after them.", "structure": {"cell": {"a": 7.549}, "sites": [["La", "1a", 0, 0, 0], ["La", "3c", 0, 0.5, 0.5], ["La", "3d", 0.5, 0, 0], ["Y", "1b", 0.5, 0.5, 0.5], ["Al", "8g", 0.2514, 0.2514, 0.2514], ["O", "12i", 0, 0.2506, 0.2506], ["O", "12j", 0.5, 0.253, 0.253]], "relaxed_in": "r²SCAN", "starting_structure": "a calculated one from the Materials Project"}, "values": {"sites": {"La1": {"Vzz_1e21_V_per_m2": 0.0}, "La2": {"Vzz_1e21_V_per_m2": -1.18, "asymmetry": 0.0, "isotope": "139La", "quadrupole_coupling_size_MHz": 5.89, "highest_NQR_line_MHz": 1.26}, "La3": {"Vzz_1e21_V_per_m2": -1.69, "asymmetry": 0.0, "isotope": "139La", "quadrupole_coupling_size_MHz": 8.42, "highest_NQR_line_MHz": 1.8}, "Y": {"Vzz_1e21_V_per_m2": 0.0}, "Al": {"Vzz_1e21_V_per_m2": -0.043, "asymmetry": 0.0, "Vzz_axis": "along ⟨111⟩", "isotope": "27Al", "quadrupole_coupling_size_MHz": 0.151, "highest_NQR_line_MHz": 0.045}, "O1": {"Vzz_1e21_V_per_m2": 1.75, "asymmetry": 0.12, "isotope": "17O", "quadrupole_coupling_size_MHz": 1.08, "highest_NQR_line_MHz": 0.324}, "O2": {"Vzz_1e21_V_per_m2": 1.35, "asymmetry": 0.85, "isotope": "17O", "quadrupole_coupling_size_MHz": 0.834, "highest_NQR_line_MHz": 0.226}}}, "ground_state": {"method": "r²SCAN", "program": "dft", "energy_above_hull_meV_per_atom": 20, "magnetic_order": "none"}, "notes_on_the_results": {"notes": ["Among the atoms of Al, Vzz lies along 4 different directions.", "By Löwdin's projections, Al's p orbital along the axis of Vzz holds 0.46 electrons, and the two across it 0.46 each on average. These counts move charge from anions to cations, so they compare only between sites with like neighbours, and to about 0.03 electron. In our tests an imbalance of under 0.2 electron followed the gradient poorly.", "Where the asymmetry is near 1, Vzz's sign and axis say little."]}, "run_times": {"this_property": ["r²SCAN single point with electric field gradients (40 atoms, 5×5×5 k-mesh): 17 s on 4 vCPUs (AMD EPYC).", "r²SCAN single point (40 atoms, 5×5×5 k-mesh): 27 s on 4 vCPUs (AMD EPYC).", "Together these used 2.9 vCPU-minutes."]}}